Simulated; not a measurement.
{"formula": "Cr3Ni5", "space_group": "Cmmm", "property": "plasma frequency and Fermi velocity", "method": {"name": "r²SCAN", "program": "The DFT code and BoltzTraP2 26.3.1", "known_error": "In our tests on 28 metals, its plasma frequencies missed the measured ones by 13% in the median and were mostly too high, most of all in the magnets Fe and FeSn, at 1.7 and 2.6 times the measured."}, "notes": ["BoltzTraP2 interpolated the bands from 2444 irreducible k-points. The sums over the Fermi surface are at 300 K, without spin–orbit coupling. The plasma frequency is Drude's, unscreened. All electrons are taken to have one mean free path λ, which isn't calculated. Correlations that make electrons heavier are left out.", "These are the figures of the magnetic order that is given, and can change much with that order.", "The remaining notes are on the crystal's structure and ground state.", "r²SCAN puts the magnetic metals Cr, Fe and Co too low in energy beside many of their compounds, so one that has been made can seem unstable, most of all where that element is among its competing phases.", "r²SCAN can give a metal moments that are too large, or that the real one lacks, and can choose the wrong order.", "r²SCAN's large moments on Cr made several metals' volumes over 5% too large in our tests."], "structure": {"cell": {"a": 7.112, "b": 7.225, "c": 3.537}, "sites": [["Cr", "2a", 0, 0, 0], ["Cr", "4h", 0.252, 0, 0.5], ["Ni", "2b", 0.5, 0, 0], ["Ni", "4e", 0.25, 0.25, 0], ["Ni", "4j", 0, 0.2538, 0.5]], "relaxed_in": "r²SCAN", "starting_structure": "a calculated one from the Alexandria database"}, "values": {"plasma_frequency_eV": 3.58, "rms_fermi_velocity_1e5_m_per_s": 2.46, "resistivity_times_mean_free_path_1e-16_ohm_m2": 10.9, "lowest_plasma_frequency_eV": 3.24, "highest_plasma_frequency_eV": 3.83, "resistivity_times_mean_free_path_along_best_axis_1e-16_ohm_m2": 9.73, "resistivity_times_mean_free_path_along_worst_axis_1e-16_ohm_m2": 13.0, "spin_polarisation_of_current_percent": -5}, "ground_state": {"method": "r²SCAN", "program": "dft", "energy_above_hull_meV_per_atom": 34, "magnetic_order": "ferrimagnetic"}, "notes_on_the_results": {"notes": ["The plasma frequency is 3.83 eV along b, 3.63 along a and 3.24 along c, with a root mean square of 3.58.", "The resistivity times λ is 9.73 × 10⁻¹⁶ Ω m² along b, 10.5 along a and 13.0 along c, with a harmonic mean of 10.9.", "The mean plasma frequency is 2.47 eV for the majority spin and 2.59 eV for the minority spin, which add in squares. In these sums the two spins have 0.62 and 0.30 states per eV and atom, with root-mean-square velocities of 2.06 and 3.13 × 10⁵ m/s. With one relaxation time, the current's spin polarisation is 5%, in favour of the minority spin."]}, "run_times": {"this_property": ["r²SCAN single point with band energies, 12 runs (8 atoms, 1,008 k-points, spin-polarised): from 19 s (bands at 488 k-points) to 27 s (bands at 142 k-points) on 16 vCPUs (AMD EPYC), summing to 4.6 min.", "BoltzTraP2, band interpolation and Boltzmann transport, 4 runs (8 atoms): from 11 s (18 bands, 142 irreducible k-points) to 47 s (18 bands, 2,444 irreducible k-points) on 4 vCPUs (AMD EPYC), summing to 80 s.", "Together these used 78 vCPU-minutes."]}}